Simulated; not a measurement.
{"formula": "Na2Ce3Br8", "space_group": "P1", "property": "band gap", "method": {"name": "HSE06, without phonons or spin–orbit coupling", "program": "dft", "known_error": "We have no test on such magnets, and in our tests on 44 magnetic insulators of 3d metals HSE06 missed the measured gap by 0.7 eV on average."}, "notes": ["HSE06's band edges were sought on its k-mesh, at points where the ground state's bands lie at or near their edges, and where its own levels pointed to a narrower gap. So a place that symmetry doesn't fix is usually taken from those bands, and is only rough.", "Coordinates of k are in the reciprocal axes of the conventional cell.", "The remaining notes are on the crystal's structure and ground state.", "An order of f orbitals can distort a crystal far more here than it really does.", "r²SCAN+U can choose the wrong magnetic order, or give one to a crystal that really has none."], "caution": "The crystal's structure or ground state is in some doubt; see the notes after the results.", "values": {"band_gap_eV": 0.72, "gap_type": "direct", "valence_top_at": "near k = (0.13, 0.01, −0.47)", "conduction_bottom_at": "near k = (0.13, 0.01, −0.47)", "least_direct_gap_eV": 0.72, "sizes_of_the_largest_moments_within_atomic_spheres_μB": {"Ce": 1.44}}, "structure": {"cell": {"a": 7.019, "b": 8.354, "c": 8.482, "alpha": 60.58, "beta": 88.31, "gamma": 88.95}, "sites": [["Na", "1a", 0, 0, 0], ["Na", "1a", 0.0634, 0.4571, 0.0874], ["Ce", "1a", 0.0446, 0.711, 0.542], ["Ce", "1a", 0.5194, 0.5174, 0.5408], ["Ce", "1a", 0.5412, 0.9558, 0.5428], ["Br", "1a", 0.1902, 0.8452, 0.7903], ["Br", "1a", 0.2007, 0.3468, 0.8237], ["Br", "1a", 0.3637, 0.8884, 0.2547], ["Br", "1a", 0.3784, 0.3393, 0.3272], ["Br", "1a", 0.6916, 0.1298, 0.7519], ["Br", "1a", 0.7109, 0.5878, 0.8248], ["Br", "1a", 0.8663, 0.6245, 0.2734], ["Br", "1a", 0.882, 0.0944, 0.2894]], "relaxed_in": "r²SCAN+U (U = 1 eV on Ce)", "starting_structure": "a calculated one from the Alexandria database"}, "ground_state": {"method": "r²SCAN+U", "program": "dft", "energy_above_hull_meV_per_atom": 42, "band_gap_eV": 0.39, "magnetic_order": "ferromagnetic", "kind_of_order_is_decided_in_this_method": false}, "notes_on_the_results": {"notes": ["Both edges belong to the majority spin.", "The conduction bands are as low at the zone-boundary point k = (0, 0.5, 0), to within 0.01 eV.", "The remaining notes are on the crystal's structure and ground state.", "The crystal's relaxation began in space group C2/m with 13 atoms in the primitive cell, and didn't keep that symmetry.", "The magnetic order is undecided, since an order that lay near or below parallel spins in rougher runs has no final run on this structure."]}, "run_times": {"this_property": ["HSE06 single point with band energies, 2 runs (13 atoms, 3×3×3 k-mesh, bands at 9 k-points, spin-polarised): 23 to 48 min each on 32 vCPUs (Intel Xeon).", "PBEsol+U single point, 2 runs (13 atoms, 8 k-points, spin-polarised): 52 s to 8.2 min each on 4 vCPUs (Intel Xeon).", "PBEsol+U search for the lowest filling of the orbitals (13 atoms, 8 k-points, spin-polarised, light settings): 1.7 min on 4 vCPUs (Intel Xeon).", "Together these used 39 vCPU-hours."]}}